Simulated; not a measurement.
{"formula": "VMnSb", "space_group": "F-43m", "property": "magnetic ground state among collinear orders", "method": {"name": "r²SCAN", "program": "dft", "known_error": "On metals of V to Ni other than oxides and halides in our tests, it told rightly whether a magnet has a net moment or is an antiferromagnet in 82 of 96, made strong magnets' net moments 14% too large on average, and gave moments to 13 of 22 that have no magnetic order. Its competing phases and elements may have used any of our builds. Put on one zero, their energies agreed within 0.13 meV per atom in nine of ten, but about one magnetic run in fifty ended in another state."}, "notes": ["The moments are spins alone, and a site's is that within a sphere whose radius is about 0.4 of its atom's shortest bond.", "The values with spin–orbit coupling rest on a further run, with no atom moved and the spins started along c. All the others leave it out.", "Moments that are too large can reverse the polarisation's sign, as they do in iron.", "In our tests r²SCAN made most magnetic metals' net moments too large, a few by over half. A weak moment can be several times too large, and even a large one may not be real.", "r²SCAN's large moments on V or Mn made several metals' volumes over 5% too large in our tests."], "caution": "Some of these results are doubtful; see the notes after them.", "structure": {"cell": {"a": 6.093}, "sites": [["V", "4a", 0, 0, 0], ["Mn", "4c", 0.25, 0.25, 0.25], ["Sb", "4b", 0.5, 0.5, 0.5]], "relaxed_in": "r²SCAN", "starting_structure": "a calculated one from the Open Quantum Materials Database"}, "values": {"magnetic_order": "ferrimagnetic", "kind_of_order_is_decided_in_this_method": true, "net_moment_μB_per_formula_unit": 0.91, "magnetisation_T": 0.19, "site_moments_μB": {"V": -2.19, "Mn": 3.28}, "spin_polarisation_at_fermi_level_percent": -75, "with_spin_orbit": {"sizes_of_spin_moments_μB": {"V": 2.19, "Mn": 3.28}, "net_spin_moment_μB_per_formula_unit": 0.91}, "without_it_on_the_same_k_points": {"sizes_of_spin_moments_μB": {"V": 2.19, "Mn": 3.28}, "net_spin_moment_μB_per_formula_unit": 0.91}, "list_of_orders": [{"order": "the ground state's order (spins opposed in all of the Mn–V pairs at 2.64 Å and none of the V–V pairs at 4.31 Å)", "energy_meV_per_magnetic_atom": 0}, {"order": "spins opposed in 3/4 of the Mn–V pairs at 2.64 Å and half of the V–V pairs at 4.31 Å", "energy_meV_per_magnetic_atom": 229}, {"order": "spins opposed in half of the Mn–V pairs at 2.64 Å and none of the V–V pairs at 4.31 Å (1.7 μB on V and 0.4 to 3.2 μB on Mn)", "energy_meV_per_magnetic_atom": 361}]}, "ground_state": {"method": "r²SCAN", "program": "dft", "energy_above_hull_meV_per_atom": 69}, "notes_on_the_results": {"notes": ["By their coarse meshes of k-points, the list's energies can be several meV off.", "The polarisation is averaged over about 0.1 eV, and is negative since it favours the minority spin.", "The crystal lies 69 meV per atom above another structure of this formula, one from our own calculations in space group P4/nmm.", "Spins are opposed in all of the Mn–V pairs at 2.64 Å.", "This is the lowest state found from seven collinear starts. The list's distances and energies, per V or Mn atom, are from rougher runs with fewer k-points, on the structure relaxed from parallel spins. Some spins of a parallel start turned over by themselves, so there is no relaxed parallel state to compare with. The list leaves out further states, from +379 up."]}}